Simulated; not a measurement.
{"formula": "Cu2InGaSe4", "space_group": "I-42m", "property": "elastic stiffness", "method": {"name": "r²SCAN, from the stresses under strains of about 1% with the atoms relaxed, at 0 K", "program": "dft", "known_error": "In our tests of r²SCAN on semiconductors and insulators without moments, the bulk modulus was typically 6% from the measured one (167 crystals), and the shear modulus 4%, mostly too high (57)."}, "notes": ["The constants are the independent ones, in Voigt's notation, with x along a and y in the plane of a and b.", "The first three moduli are a polycrystal's, as Hill's means of Reuss's and Voigt's bounds, and they give the sound speeds and the Debye temperature. The hydrostatic bulk modulus is a single crystal's, in the limit of zero pressure. The minimum conductivity is Cahill's estimate of what vibrations alone would carry in the same solid fully disordered, at high temperature, and isn't the crystal's.", "An elastically stable crystal can still have unstable vibrations.", "The remaining notes are on the crystal's structure and ground state.", "r²SCAN puts Cu's and Ag's filled d levels too high, so such a compound's gap is typically 0.6 to 1.1 eV too narrow, and can close."], "values": {"bulk_modulus_GPa": 65.9, "shear_modulus_GPa": 27.3, "young_modulus_GPa": 71.9, "poisson_ratio": 0.32, "elastically_stable": true, "elastic_constants_GPa": {"C11": 88.7, "C12": 56.2, "C13": 54.2, "C33": 86.7, "C44": 37.6, "C66": 39.1}, "density_g_per_cm3": 5.63, "hydrostatic_bulk_modulus_GPa": 65.9, "bulk_modulus_bounds_GPa": [65.9, 65.9], "shear_modulus_bounds_GPa": [25.0, 29.5], "universal_anisotropy_index": 0.89, "bulk_over_shear_modulus": 2.42, "young_moduli_along_x_y_z_GPa": [45.7, 45.7, 46.2], "linear_compressibilities_along_x_y_z_per_TPa": [4.86, 4.86, 5.46], "longitudinal_sound_speed_km_per_s": 4.26, "transverse_sound_speed_km_per_s": 2.2, "mean_sound_speed_km_per_s": 2.46, "debye_temperature_K": 257, "minimum_lattice_thermal_conductivity_W_per_m_K": 0.59}, "structure": {"cell": {"a": 5.708, "c": 11.356}, "sites": [["Cu", "4d", 0, 0.5, 0.25], ["In", "2a", 0, 0, 0], ["Ga", "2b", 0, 0, 0.5], ["Se", "8i", 0.2359, 0.2359, 0.3658]], "relaxed_in": "r²SCAN", "starting_structure": "a calculated one from the Alexandria database"}, "ground_state": {"method": "r²SCAN", "program": "dft", "energy_above_hull_meV_per_atom": 5, "magnetic_order": "none"}, "run_times": {"this_property": ["r²SCAN relaxation in a fixed cell for the elastic constants, 4 runs (8 atoms, 12×12×12 k-mesh): from 2.8 min (6 steps) to 6.4 min (7 steps) on 16 vCPUs (AMD EPYC), summing to 18 min."]}}